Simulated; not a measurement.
{"material": "amorphous SiO₂/largely crystalline HfO₂ with an oxide layer of Hg", "family": "dipole layers between amorphous silica and largely crystalline hafnia", "design": {"dopant": "Hg", "codopant": null, "share": 50}, "added_cations_1e14_per_cm2": {"Hg": 7.26}, "method": "Learned potentials made this structure. NEP89 quenched the two films, and PET-MAD relaxed them, and then, with every mass set to 25 u, melted the middle of the stack at 5000 K, held it at 3200 K for 4.5 ps, cooled it to 1400 K in 9 ps and then to 100 K, and relaxed it. r²SCAN at 500 eV (PAW, Γ point, dipole correction) then relaxed it for up to 12 steps, towards 0.12 eV/Å. Atoms tagged 0 stayed where the potentials put them, and those tagged 2 moved as one body. The undoped stacks' and crystalline oxides' values were calculated beforehand in the DFT code, with the same PAW files. A threshold shift is the vacuum step of a blank, which is the same stack with a layer of HfO₂, less this stack's.", "check_against_measurements": "This method missed its check: for six elements, differences between mean shifts were 0.32 V off, where 0.25 was allowed and predicting no change gives 0.44. That supports a large change's direction, and not its size. The other quantities are unchecked. No measured shift was compared for Hg.", "limits": "There is no silicon channel, gate metal or fixed charge, and the layer was put at the interface by hand. The potentials have no explicit long-range electrostatics. PET-MAD's energies favour large dipoles more than r²SCAN's do, so it probably exaggerates differences between layers. The slab's free faces can set its gap. The melt's height is fixed by an assumed volume for each oxide, which the added thickness mostly repeats.", "note": "This is one small glass. Its step scatters from glass to glass by 0.6 to 1.2 V, depending on the layer, so only the mean of many is a prediction. A state's shares are as the DFT code divides it among the atoms, and another division would give other shares.", "zero_of_the_shifts": "The blank only adds HfO₂ to HfO₂, which should shift nothing, yet its vacuum step lies 0.26 ± 0.05 V from that of the stack with no layer, for an unknown cause. So the zero of these shifts is unsure by about that much, and those from the blank were mostly more negative than the measured ones.", "r2SCAN": {"vacuum_step_hafnia_less_silica_eV": -0.086, "slab_gap_eV": 1.42, "highest_filled_state_shares": {"O": 0.48, "Si": 0.02, "Hf": 0.01, "Hg": 0.49}, "lowest_empty_state_shares": {"O": 0.48, "Si": 0.01, "Hf": 0.02, "Hg": 0.49}, "threshold_shift_V": -1.085, "largest_force_left_eV_per_angstrom": 1.064, "dopants": {"Hg": {"effective_coordination_number": 2.33, "oxygen_bond_angstrom": 2.165, "share_of_its_oxygens_on_Si": 0.46, "share_of_its_oxygens_on_Hf": 0.54}}, "Si_O_Si_bridges": 46, "oxygens_on_one_Si": 4, "O_O_bonds": 1}, "structure_from_the_learned_potentials": {"cell_angstrom": [10.5, 10.5, 29.0], "elements": "O O O O O Si Si O O O O O O O Si O O Si O O O Si Si Si Si O O Si O O O Si O Si O O O O O O O Si O O O Si O Si O O Si Si O O Si O Si O O Si Si O O O Si O Si O O Si O Si Hf Hf Hf Hf Hf O O O O Hf O O Hf O Hf Hf Hf O O O O Hf O Hf O O O O O O O O O O O O O O O Hf Hf O Hf O Hf O O O Hf O Hf O O O O Hf O Hf O Hf Hf Hf O O O O O O O O O Hf O O O Hg Hg O Hg Hg O Hg O O Hg Hg Hg O", "tags": "1110111100111110000111101000101100000110110110000100000100101100011000012121212121222121221112221112222122112112122122121111221111112122122122111111111111111111", "positions_angstrom": [[2.912, 8.627, 13.036], [2.132, 7.429, 10.288], [2.411, 4.88, 10.048], [6.349, 4.383, 5.753], [6.9, 8.941, 9.321], [2.794, 7.202, 13.817], [2.998, 6.207, 10.842], [4.147, 6.877, 14.588], [3.03, 7.819, 6.105], [0.044, 4.913, 8.484], [0.111, 0.365, 9.89], [7.428, 2.756, 12.144], [7.831, 10.02, 11.653], [6.347, 4.992, 11.594], [2.596, 9.925, 12.164], [4.617, 9.996, 6.274], [5.6, 1.878, 5.759], [1.66, 4.864, 8.54], [2.139, 3.711, 7.508], [2.571, 6.028, 12.477], [7.203, 7.453, 11.414], [6.089, 3.406, 11.479], [2.454, 8.747, 9.385], [7.954, 4.515, 6.017], [6.16, 6.362, 10.778], [3.749, 8.804, 8.454], [10.024, 2.492, 7.439], [2.183, 3.877, 5.887], [6.229, 2.928, 9.958], [4.959, 3.397, 7.833], [1.045, 10.403, 12.39], [8.927, 3.082, 11.551], [3.728, 3.622, 5.457], [8.817, 10.15, 6.153], [9.662, 0.844, 5.422], [1.021, 2.878, 5.291], [1.15, 9.013, 8.452], [4.57, 3.025, 12.016], [6.456, 6.347, 9.195], [2.187, 6.271, 7.945], [9.35, 4.408, 12.42], [3.473, 1.947, 11.385], [5.723, 0.973, 8.232], [9.368, 8.567, 9.979], [2.749, 9.816, 10.56], [6.803, 7.678, 8.304], [1.872, 5.429, 5.478], [10.202, 9.527, 8.936], [5.679, 7.827, 7.135], [3.596, 0.69, 12.461], [5.149, 3.364, 6.205], [10.038, 2.383, 5.811], [9.385, 9.998, 7.655], [8.171, 4.303, 7.633], [5.798, 0.552, 6.65], [3.888, 1.819, 9.832], [9.48, 3.697, 8.381], [8.848, 3.365, 5.271], [9.847, 1.822, 11.994], [4.233, 8.568, 6.94], [7.858, 8.776, 10.645], [9.12, 3.272, 9.933], [7.244, 10.468, 6.27], [8.555, 5.945, 5.501], [9.135, 7.288, 6.22], [1.83, 2.146, 11.274], [5.172, 2.275, 8.953], [8.223, 7.359, 7.579], [0.26, 7.228, 6.398], [1.817, 6.752, 6.433], [8.934, 8.699, 5.419], [0.569, 1.042, 11.283], [0.929, 1.346, 23.293], [5.228, 4.823, 19.483], [3.524, 3.096, 22.208], [10.395, 8.355, 19.612], [8.772, 6.596, 22.184], [1.055, 3.06, 19.795], [2.407, 4.845, 21.912], [3.792, 6.58, 20.075], [7.652, 4.847, 21.9], [2.507, 3.014, 18.353], [4.895, 3.1, 23.681], [7.337, 10.09, 23.718], [6.189, 1.344, 23.304], [9.017, 10.093, 20.028], [3.525, 6.598, 22.205], [7.823, 3.018, 18.343], [8.77, 10.096, 22.184], [2.081, 3.094, 23.729], [9.27, 4.906, 18.043], [1.047, 6.643, 19.945], [3.805, 8.352, 18.113], [6.189, 4.846, 23.301], [10.139, 3.096, 23.66], [0.933, 4.843, 23.295], [1.278, 8.304, 18.014], [8.876, 9.932, 15.51], [4.225, 4.172, 17.688], [4.934, 1.352, 21.722], [4.934, 8.346, 21.721], [7.338, 6.596, 23.715], [2.08, 6.596, 23.721], [3.814, 10.09, 20.027], [7.653, 8.345, 21.897], [10.181, 1.349, 21.703], [3.777, 3.124, 20.005], [9.038, 3.077, 19.988], [10.182, 8.35, 21.705], [6.343, 6.629, 19.695], [6.318, 3.086, 19.767], [6.191, 8.343, 23.299], [7.876, 6.565, 18.324], [7.337, 3.097, 23.717], [0.933, 8.347, 23.292], [4.201, 5.639, 17.692], [3.522, 10.099, 22.204], [4.893, 10.099, 23.676], [1.995, 3.257, 16.049], [2.078, 10.097, 23.725], [2.529, 10.07, 18.379], [9.035, 6.594, 20.012], [5.203, 1.337, 19.554], [6.354, 10.013, 19.722], [10.14, 6.597, 23.659], [4.893, 6.598, 23.681], [1.617, 4.909, 18.179], [5.189, 8.33, 19.608], [6.479, 8.307, 17.697], [2.488, 6.71, 18.526], [8.068, 6.788, 15.95], [0.015, 4.852, 19.62], [8.77, 3.097, 22.185], [10.452, 1.311, 19.611], [2.406, 1.348, 21.91], [10.182, 4.844, 21.707], [9.128, 1.242, 18.085], [2.408, 8.35, 21.911], [4.932, 4.851, 21.722], [1.077, 10.066, 19.827], [10.137, 10.102, 23.658], [7.653, 1.345, 21.906], [9.01, 8.379, 18.103], [7.83, 10.124, 18.334], [4.539, 6.622, 10.889], [6.635, 1.322, 18.001], [8.4, 2.865, 16.094], [5.286, 7.67, 16.107], [10.459, 2.993, 16.046], [6.778, 4.81, 17.984], [8.374, 9.992, 13.569], [2.699, 1.383, 15.513], [2.42, 9.896, 16.098], [0.378, 9.926, 15.791], [1.401, 6.948, 14.575], [1.322, 1.293, 18.006], [7.998, 4.778, 15.533], [10.007, 7.116, 15.345], [0.664, 5.151, 12.485], [3.815, 1.299, 18.065]]}, "structure_after_r2SCAN": {"cell_angstrom": [10.5, 10.5, 29.0], "elements": "O O O O O Si Si O O O O O O O Si O O Si O O O Si Si Si Si O O Si O O O Si O Si O O O O O O O Si O O O Si O Si O O Si Si O O Si O Si O O Si Si O O O Si O Si O O Si O Si Hf Hf Hf Hf Hf O O O O Hf O O Hf O Hf Hf Hf O O O O Hf O Hf O O O O O O O O O O O O O O O Hf Hf O Hf O Hf O O O Hf O Hf O O O O Hf O Hf O Hf Hf Hf O O O O O O O O O Hf O O O Hg Hg O Hg Hg O Hg O O Hg Hg Hg O", "tags": "1110111100111110000111101000101100000110110110000100000100101100011000012121212121222121221112221112222122112112122122121111221111112122122122111111111111111111", "positions_angstrom": [[2.942, 8.548, 12.841], [2.12, 7.398, 10.286], [2.442, 4.856, 10.002], [6.349, 4.383, 5.753], [6.867, 8.97, 9.26], [3.338, 7.099, 13.602], [3.027, 6.176, 10.829], [4.948, 7.056, 13.766], [3.03, 7.819, 6.105], [0.044, 4.913, 8.484], [0.079, 0.364, 9.889], [7.342, 2.669, 12.096], [7.708, 10.077, 11.542], [6.246, 4.998, 11.6], [2.575, 9.878, 12.091], [4.617, 9.996, 6.274], [5.6, 1.878, 5.759], [1.66, 4.864, 8.54], [2.139, 3.711, 7.508], [2.897, 6.007, 12.433], [7.162, 7.482, 11.362], [6.04, 3.404, 11.486], [2.443, 8.693, 9.383], [7.954, 4.515, 6.017], [6.141, 6.361, 10.746], [3.749, 8.804, 8.454], [10.024, 2.492, 7.439], [2.183, 3.877, 5.887], [6.175, 2.964, 9.949], [4.959, 3.397, 7.833], [1.05, 10.433, 12.366], [8.835, 3.12, 11.48], [3.728, 3.622, 5.457], [8.817, 10.15, 6.153], [9.662, 0.844, 5.422], [1.021, 2.878, 5.291], [1.15, 9.013, 8.452], [4.522, 2.99, 11.99], [6.545, 6.333, 9.177], [2.187, 6.271, 7.945], [9.12, 4.559, 12.073], [3.432, 1.946, 11.324], [5.723, 0.973, 8.232], [9.324, 8.593, 9.955], [2.669, 9.852, 10.473], [6.803, 7.678, 8.304], [1.872, 5.429, 5.478], [10.202, 9.527, 8.936], [5.679, 7.827, 7.135], [3.641, 0.628, 12.323], [5.149, 3.364, 6.205], [10.038, 2.383, 5.811], [9.385, 9.998, 7.655], [8.171, 4.303, 7.633], [5.798, 0.552, 6.65], [3.84, 1.835, 9.767], [9.48, 3.697, 8.381], [8.848, 3.365, 5.271], [9.808, 1.881, 11.959], [4.233, 8.568, 6.94], [7.804, 8.799, 10.599], [9.059, 3.132, 9.835], [7.244, 10.468, 6.27], [8.555, 5.945, 5.501], [9.135, 7.288, 6.22], [1.809, 2.132, 11.242], [5.156, 2.277, 8.95], [8.223, 7.359, 7.579], [0.26, 7.228, 6.398], [1.817, 6.752, 6.433], [8.934, 8.699, 5.419], [0.526, 1.073, 11.279], [1.404, 1.387, 22.413], [5.714, 4.889, 18.598], [3.999, 3.138, 21.328], [10.905, 8.408, 18.768], [9.247, 6.638, 21.305], [1.541, 3.131, 18.972], [2.882, 4.886, 21.033], [4.253, 6.609, 19.148], [8.127, 4.888, 21.02], [2.973, 3.076, 17.51], [5.37, 3.142, 22.802], [7.812, 10.132, 22.838], [6.664, 1.386, 22.424], [9.495, 10.148, 19.154], [4.0, 6.639, 21.326], [8.3, 3.091, 17.425], [9.245, 10.137, 21.304], [2.556, 3.135, 22.849], [9.808, 4.973, 17.183], [1.565, 6.708, 19.004], [4.33, 8.436, 17.213], [6.664, 4.887, 22.422], [10.614, 3.137, 22.78], [1.408, 4.885, 22.415], [1.766, 8.421, 17.185], [9.053, 10.149, 15.263], [4.716, 4.228, 16.814], [5.409, 1.394, 20.843], [5.41, 8.388, 20.841], [7.813, 6.638, 22.836], [2.555, 6.638, 22.842], [4.296, 10.156, 19.164], [8.129, 8.387, 21.017], [10.656, 1.391, 20.823], [4.268, 3.159, 19.138], [9.512, 3.141, 19.118], [10.657, 8.391, 20.825], [6.823, 6.693, 18.821], [6.785, 3.138, 18.886], [6.666, 8.385, 22.42], [8.393, 6.578, 17.434], [7.812, 3.139, 22.838], [1.408, 8.388, 22.413], [4.721, 5.679, 16.752], [3.997, 10.141, 21.325], [5.368, 10.141, 22.797], [2.423, 3.223, 15.336], [2.554, 10.138, 22.846], [2.992, 10.129, 17.533], [9.532, 6.626, 19.165], [5.704, 1.388, 18.66], [6.83, 10.075, 18.842], [10.615, 6.639, 22.779], [5.368, 6.639, 22.801], [2.122, 4.943, 17.33], [5.678, 8.39, 18.723], [7.04, 8.409, 16.912], [2.988, 6.778, 17.504], [8.713, 6.765, 15.287], [0.532, 4.924, 18.756], [9.246, 3.138, 21.305], [10.929, 1.382, 18.768], [2.881, 1.39, 21.03], [10.657, 4.886, 20.827], [9.65, 1.322, 17.225], [2.884, 8.391, 21.032], [5.407, 4.892, 20.842], [1.564, 10.123, 19.019], [10.612, 10.143, 22.779], [8.128, 1.387, 21.027], [9.577, 8.397, 17.259], [8.335, 10.182, 17.419], [4.551, 6.677, 10.626], [7.13, 1.371, 17.127], [8.767, 3.03, 15.324], [5.996, 7.741, 15.313], [10.847, 2.943, 15.38], [7.262, 4.873, 17.144], [8.329, 10.172, 13.433], [3.459, 1.52, 14.723], [2.661, 10.082, 15.327], [0.616, 10.093, 15.263], [2.496, 6.858, 14.989], [1.828, 1.347, 17.248], [8.413, 4.891, 14.187], [10.829, 6.976, 15.159], [0.826, 4.806, 13.267], [4.344, 1.344, 17.14]]}, "run_times": ["melt and quench of 2 cells with the learned potential PET-MAD, 64 runs (160 atoms): 2,447 to 7,797 s each on 4 vCPUs (AMD EPYC, Intel Xeon).", "r²SCAN relaxation, 121 runs (160 atoms): 114 to 1,939 s each on 16 vCPUs (AMD EPYC, Intel Xeon).", "HSE06 single point, 3 runs (160 atoms): 553 to 1,151 s each on 16 vCPUs (AMD EPYC, Intel Xeon)."]}